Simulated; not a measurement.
{"formula": "V6IrAl", "space_group": "Pm-3", "property": "relaxed structure and formation energy", "method": {"name": "r²SCAN", "program": "dft", "known_error": "On alloys and other crystals with few anions or none in our tests, it missed measured formation enthalpies by 0.05 eV per atom and volumes by 1.5% on average. Its competing phases and elements may have used any of our builds. Put on one zero, their energies agreed within 0.13 meV per atom in nine of ten, but about one magnetic run in fifty ended in another state."}, "notes": ["A learned potential took the relaxation's first steps, and DFT finished it. No distortion of lower symmetry was looked for, except any that an order of spins or orbitals brings, so the crystal may be unstable against one.", "The values with spin–orbit coupling rest on a further run, with no atom moved. All the others leave it out.", "The hull is built from a list of measured and predicted phases of these elements, in the same method. Most of those were relaxed by a learned potential and then loosely by DFT, which in a few left the potential's cell as it was.", "In our tests the cohesive energies of 22 transition metals missed by 0.4 eV per atom on average, and a compound carries its elements' errors in proportion.", "The states at the Fermi level are averaged over about 0.1 eV.", "The formation energy is relative to bcc V, fcc Ir and fcc Al.", "Our list of phases has no other structure of this formula, so none was compared."], "values": {"formation_energy_eV_per_atom": -0.39, "energy_above_hull_meV_per_atom": 30, "cohesive_energy_eV_per_atom": 5.23, "band_gap_eV": 0.0, "states_at_fermi_level_per_eV_per_atom": 0.86, "unenhanced_sommerfeld_coefficient_mJ_per_K2_per_mol_of_atoms": 2.03, "density_g_per_cm3": 8.08, "volume_Å3_per_atom": 13.48, "magnetic_order": "none", "formation_energy_with_spin_orbit_eV_per_atom": -0.396, "band_gap_with_spin_orbit_eV": 0.0, "states_at_fermi_level_with_spin_orbit_per_eV_per_atom": 0.85, "dimensions_of_bonding": 3, "is_polar": false, "nearest_neighbours_Å": {"V–V": 2.36, "V–Ir": 2.66, "V–Al": 2.67}, "neighbours": {"V": "10 V (1 at 2.36, 1 at 2.40 and 8 at 2.91 Å), 2 Ir at 2.66 Å and 2 Al at 2.67 Å", "Ir": "12 V at 2.66 Å [icosahedron]", "Al": "12 V at 2.67 Å [icosahedron]"}, "lowest_mixture_of_other_formulas": [{"formula": "V3Al", "space_group": "Fm-3m", "share_of_atoms": 0.5, "formation_energy_eV_per_atom": -0.278, "structure_is_from": "our own calculations"}, {"formula": "V3Ir", "space_group": "Pm-3n", "share_of_atoms": 0.5, "formation_energy_eV_per_atom": -0.563, "structure_is_from": "the Materials Project"}], "energy_above_that_mixture_meV_per_atom": 30}, "structure": {"cell": {"a": 4.76}, "sites": [["V", "6f", 0.2476, 0, 0.5], ["Ir", "1a", 0, 0, 0], ["Al", "1b", 0.5, 0.5, 0.5]], "relaxed_in": "r²SCAN", "before_relaxation": {"source": "a calculated one from the Open Quantum Materials Database", "space_group": "Pm-3", "cell": {"a": 4.767}, "sites": [["V", "6f", 0.2474, 0, 0.5], ["Ir", "1a", 0, 0, 0], ["Al", "1b", 0.5, 0.5, 0.5]]}}, "notes_on_the_results": {"notes": ["The relaxed crystal is itself among the listed phases, one from OQMD.", "No lower state came from starting with parallel or opposed spins."]}, "run_times": {"relaxation_and_ground_state": ["The learned potential PET-OMat, first guess at the structure, which DFT may not use (8 atoms): 9 s on 4 vCPUs (Intel Xeon).", "r²SCAN single point, 8 runs (8 atoms): from 8 s (432 k-points, light settings) to 38 s (432 k-points, spin-polarised, light settings) on 4 vCPUs (AMD EPYC), summing to 2.1 min.", "r²SCAN single point, 3 runs (16 atoms, spin-polarised, light settings): from 11 s (6×6×6 k-mesh) to 18 s (216 k-points) on 16 vCPUs (AMD EPYC), summing to 41 s.", "r²SCAN relaxation (8 atoms, 432 k-points, 4 steps): 12 s on 4 vCPUs (AMD EPYC).", "r²SCAN single point with band energies (8 atoms, 432 k-points, bands at 121 k-points): 14 s on 4 vCPUs (AMD EPYC).", "r²SCAN single point with density of states (8 atoms, 250 k-points, 2,000-point k-mesh for the density of states): 11 s on 4 vCPUs (AMD EPYC).", "r²SCAN+SOC single point with density of states (8 atoms, 250 k-points, 2,000-point k-mesh for the density of states): 14 s on 16 vCPUs (AMD EPYC).", "Together these used 26 vCPU-minutes."]}}